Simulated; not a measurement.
{"formula": "InGeS3", "space_group": "P-31m", "property": "lattice thermal conductivity", "of": {"temperature_K": 300}, "method": {"name": "the phonons' Boltzmann equation with three-phonon, four-phonon and isotope scattering, and wave-like tunnelling between branches, on forces from r²SCAN+rVV10", "program": "The DFT code, phono3py 4.13 and FourPhonon 1.3, with our own scripts for the force constants", "known_error": "In our test of r²SCAN+rVV10 near 300 K on 14 crystals of layers or chains, and none of molecules, it was typically a factor of 1.4 from the measured value, and mostly too high."}, "notes": ["The crystal is taken as perfectly ordered, and any mixing of its elements on one kind of site, as in a solid solution, would usually lower the conductivity, and greatly if their masses differ widely.", "The conductivity is a mean over directions, for the perfect lattice as it is at 0 K, whether or not that survives to this temperature.", "The force constants were fitted to the forces in 96 randomly displaced supercells, with Born charges found by perturbation theory with r²SCAN.", "Across weak bonds the value is the least sure: in three layered crystals, other random supercells moved it by 11 to 24%, and the ratio of the best direction to the worst by up to 37%.", "The strongest bonds set the cubic forces' share, which says little of a loosely held atom.", "The carriers' medians are weighted by the heat that each mode carries, and that of the free path needn't be the product of the other two. These medians follow whichever modes still carry the heat, so more scattering can raise them.", "The carriers' speed along a direction is only its part that way, and the figures that name no direction are of the mean.", "Branches are counted from the lowest at each wavevector.", "The phonons' mesh has 1,089 wavevectors, and a listed mode's share of the heat is that of all its equivalent wavevectors together. The modes nearest Γ also stand for the longer waves that the mesh misses, so their shares, and those of the lowest frequencies, depend on the mesh.", "Tunnelling between branches is in the conductivity, and is left out of the shares of the heat and of the medians.", "The grains' walls are taken to scatter every phonon. The values by axis within one grain have the bulk crystal's tunnelling.", "Wavevectors q are in the reciprocal axes of the conventional cell.", "The remaining notes are on the crystal's structure and ground state.", "The gap in r²SCAN+rVV10 is typically 20 to 30% too narrow, by our tests."], "caution": "The crystal's structure or ground state is in some doubt; see the notes after the results.", "values": {"conductivity_W_per_m_K": 5.4, "conductivity_by_axis_W_per_m_K": {"a": 7.1, "b": 7.1, "c": 1.9}, "isotopically_pure_conductivity_W_per_m_K": 5.4, "conductivity_in_100_nm_grains_W_per_m_K": 3.1, "conductivity_by_axis_within_one_100_nm_grain_W_per_m_K": {"a": 4.2, "b": 4.2, "c": 0.87}, "frequency_below_which_heat_is_carried_in_100_nm_grains_cm-1": {"50%": 53, "90%": 110}, "percent_of_heat_by_the_lowest_three_branches_in_100_nm_grains": 64, "lattice_thermal_diffusivity_mm2_per_s": 3.2, "isochoric_heat_capacity_MJ_per_m3_K": 1.66, "heat_carriers": {"median_free_path_nm": 63, "median_speed_km_per_s": 2.8, "median_lifetime_ps": 19, "percent_of_heat_capacity_that_carries_half_the_heat": 0.96}, "heat_carriers_along_the_best_direction": {"median_speed_km_per_s": 2.6, "median_lifetime_ps": 16, "percent_of_heat_capacity_that_carries_half_the_heat": 0.53}, "heat_carriers_along_the_worst_direction": {"median_speed_km_per_s": 1.7, "median_lifetime_ps": 44, "percent_of_heat_capacity_that_carries_half_the_heat": 0.11}, "frequency_below_which_heat_is_carried_cm-1": {"50%": 39, "90%": 101}, "percent_of_heat_by_frequency_cm-1": {"0 to 20": 14, "20 to 40": 37, "40 to 60": 22, "60 to 80": 10, "80 to 100": 7, "100 to 120": 6, "over 120": 4}, "percent_of_heat_by_branch": {"1": 20, "2": 23, "3": 31, "4": 11, "5": 2, "6": 2, "7 to 30": 10}, "modes_that_carry_the_most_heat": [{"branch": 3, "at": "q = (1/11, 0, 1/9)", "equivalent_wavevectors": 12, "frequency_cm-1": 31, "speed_km_per_s": 5.0, "lifetime_ps": 51, "percent_of_heat": 7.9}, {"branch": 3, "at": "q = (1/11, 0, 0)", "equivalent_wavevectors": 6, "frequency_cm-1": 30, "speed_km_per_s": 5.2, "lifetime_ps": 58, "percent_of_heat": 5.4}, {"branch": 2, "at": "q = (1/11, 0, 1/9)", "equivalent_wavevectors": 12, "frequency_cm-1": 19, "speed_km_per_s": 2.9, "lifetime_ps": 66, "percent_of_heat": 3.5}, {"branch": 1, "at": "q = (1/11, 0, 1/9)", "equivalent_wavevectors": 12, "frequency_cm-1": 16, "speed_km_per_s": 2.3, "lifetime_ps": 96, "percent_of_heat": 3.4}, {"branch": 3, "at": "q = (1/11, 0, 2/9)", "equivalent_wavevectors": 12, "frequency_cm-1": 34, "speed_km_per_s": 3.7, "lifetime_ps": 36, "percent_of_heat": 2.6}, {"branch": 2, "at": "q = (1/11, 0, 0)", "equivalent_wavevectors": 6, "frequency_cm-1": 17, "speed_km_per_s": 3.0, "lifetime_ps": 80, "percent_of_heat": 2.6}, {"branch": 2, "at": "q = (1/11, 0, 1/3)", "equivalent_wavevectors": 12, "frequency_cm-1": 34, "speed_km_per_s": 3.9, "lifetime_ps": 32, "percent_of_heat": 2.3}, {"branch": 2, "at": "q = (1/11, 0, 4/9)", "equivalent_wavevectors": 12, "frequency_cm-1": 36, "speed_km_per_s": 4.1, "lifetime_ps": 27, "percent_of_heat": 2.2}], "heat_capacity_weighted_anharmonic_linewidth_percent_of_frequency": 2.0, "cubic_forces_at_classical_thermal_displacements_percent_of_harmonic": 17, "four_phonon_percent_of_heat_carrying_phonons_scattering": 7, "tunnelling_percent_of_conductivity": 3}, "structure": {"cell": {"a": 6.298, "c": 6.549}, "sites": [["In", "2c", "1/3", "2/3", 0], ["Ge", "2e", 0, 0, 0.1782], ["S", "6k", 0.3433, 0, 0.2581]], "relaxed_in": "r²SCAN+rVV10", "starting_structure": "a calculated one from the Alexandria database"}, "ground_state": {"method": "r²SCAN+rVV10", "program": "dft", "energy_above_hull_meV_per_atom": 6, "magnetic_order": "none"}, "notes_on_the_results": {"notes": ["The conductivity would be 8% higher without four-phonon scattering, and 6% lower in the relaxation-time approximation.", "Our own correction for the longest sound waves, which phono3py's mesh samples poorly, gives 10% of the conductivity.", "Tunnelling isn't calculated again for the mean values without four-phonon scattering, with one isotope of each element and in grains, but is held at 0.17 W/(m K).", "By the fitted force constants, the lowest optical mode at Γ is 59 cm⁻¹, moving the atoms mostly along c, with 85% of its kinetic energy on In and 15% on S; and the lowest mode of the waves that double the cell, at A, is 21 cm⁻¹, moving the atoms mostly perpendicular to c, with 43% of its kinetic energy on In, 32% on S and 25% on Ge. Under 40 cm⁻¹ the fit can be off by tens of cm⁻¹, and can hide a weak instability.", "A separate calculation of its harmonic spectrum, by frozen waves, found no imaginary mode at its own wavevectors.", "The remaining notes are on the crystal's structure and ground state.", "The crystal lies 6 meV per atom above another structure of this formula, one from our own calculations in space group R-3."]}, "run_times": {"this_property": ["Drawing of randomly displaced supercells: 1 s on 4 vCPUs (AMD EPYC).", "r²SCAN+rVV10 single point, 90 runs: from 6 s (40 atoms, 2×2×2 k-mesh) to 22 s (50 atoms, 18 k-points) on 16 vCPUs (AMD EPYC), summing to 17 min.", "r²SCAN+rVV10 single point, 10 runs (30 atoms): from 15 s (2×2×2 k-mesh) to 21 s (9 k-points) on 4 vCPUs (AMD EPYC), summing to 2.9 min.", "r²SCAN DFPT permittivity and Born charges with their ground state (10 atoms, 81 k-points, further k-points of its own for the field's response): 16 s on 16 vCPUs (AMD EPYC).", "phono3py and FourPhonon, phonon Boltzmann transport with three-phonon scattering and randomly sampled four-phonon processes, after a fit of force constants to given forces (10 atoms, 1,089 three-phonon q-points): 5.8 min on 16 vCPUs (AMD EPYC).", "Together these used 6.3 vCPU-hours."]}}